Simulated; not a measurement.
{"formula": "RaCaSn", "space_group": "Pnma", "property": "electric field gradients and quadrupole couplings", "method": {"name": "r²SCAN", "program": "dft", "known_error": "In our tests on 74 crystals, 83 quadrupole couplings of various elements lay typically 10% from the measured ones, and within 25% four times in five, though small ones can be far off."}, "notes": ["The gradients are for atoms at rest. Vzz is the tensor's principal value of largest size. A coupling is the size of eQVzz/h, for the isotope's tabulated quadrupole moment Q (Stone, IAEA, INDC(NDS)-0833, 2021).", "Spin–orbit coupling is left out, which can move the gradients at and beside Sn. In our tests it moved some heavy elements' by next to nothing, and Bi's in Bi₂Se₃ by over half.", "We haven't compared a gradient at Ra with measurement, so the known error doesn't cover it.", "The remaining notes are on the crystal's structure and ground state.", "Nearly all the compounds of Ra from which the hull is built are copies of like elements' compounds, so a missing competing phase is likelier than usual."], "values": {"sites": {"Ra": {"Vzz_1e21_V_per_m2": 16.4, "asymmetry": 0.33}, "Ca": {"Vzz_1e21_V_per_m2": -0.34, "asymmetry": 0.63, "Vzz_axis": "along b", "isotope": "43Ca", "quadrupole_coupling_size_MHz": 0.334, "highest_NQR_line_MHz": 0.069}, "Sn": {"Vzz_1e21_V_per_m2": 2.77, "asymmetry": 0.39}}}, "structure": {"cell": {"a": 9.12, "b": 5.396, "c": 9.761}, "sites": [["Ra", "4c", 0.0212, 0.25, 0.1795], ["Ca", "4c", 0.1417, 0.25, 0.5718], ["Sn", "4c", 0.2827, 0.25, 0.8917]], "relaxed_in": "r²SCAN", "starting_structure": "a guess, made by putting other elements into another crystal's structure, with its cell estimated from like compounds, by learned potentials and a fit to DFT's volumes"}, "ground_state": {"method": "r²SCAN", "program": "dft", "energy_above_hull_meV_per_atom": 0, "magnetic_order": "none"}, "notes_on_the_results": {"notes": ["The remaining notes are on the crystal's structure and ground state.", "At its size, the gap in r²SCAN is typically 20 to 40% too narrow, by our tests, and can be under half the real one."]}, "run_times": {"this_property": ["r²SCAN single point with electric field gradients (12 atoms, 90 k-points): 26 s on 4 vCPUs (AMD EPYC)."]}}